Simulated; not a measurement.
{"formula": "AgCuVO4", "space_group": "Pnma", "property": "electric field gradients and quadrupole couplings", "method": {"name": "r²SCAN+U (U = 3 eV on Cu and 1 eV on V)", "program": "dft", "known_error": "In our tests on 74 crystals, none a known magnet or with a U, 83 quadrupole couplings lay typically 10% from the measured ones, but small ones can be far off, and in four salts with nearly degenerate d orbitals Fe's Mössbauer splittings were mostly 1.6 to 3 times too large."}, "notes": ["The gradients are for atoms at rest. Vzz is the tensor's principal value of largest size. A coupling is the size of eQVzz/h, for the isotope's tabulated quadrupole moment Q (Stone, IAEA, INDC(NDS)-0833, 2021). A site's number counts its element's sites in the structure's order.", "The gradients are those of the magnetic state, whose order, uneven filling of the orbitals or slight distortion can give a site a gradient or an asymmetry that the structure's symmetry forbids. Where it makes a site's atoms differ, the largest is given. An NQR line leaves out the hyperfine field of that order, which would split it.", "The remaining notes are on the crystal's structure and ground state.", "In our tests on ten oxides and oxychlorides of divalent Cu, the gap in r²SCAN with a U missed measured ones by 0.4 eV on average, and was from 1.0 too narrow to 0.4 too wide.", "r²SCAN+U can choose the wrong magnetic order, or give one to a crystal that really has none.", "Where Cu is beyond divalent, the gap and the moments can be false: r²SCAN with a U gave both to LaCuO₃, whose films are paramagnetic metals (Wang et al., arXiv:2504.07369, 2025)."], "caution": "Some of these results are doubtful; see the notes after them.", "values": {"sites": {"Ag": {"Vzz_1e21_V_per_m2": 8.21, "asymmetry": 0.35}, "Cu": {"Vzz_1e21_V_per_m2": -17.1, "asymmetry": 0.16, "Vzz_axis": "at 88° to its shortest bond (to O)", "isotope": "63Cu", "quadrupole_coupling_size_MHz": 90.8, "highest_NQR_line_MHz": 45.6}, "V": {"Vzz_1e21_V_per_m2": -3.69, "asymmetry": 0.78, "isotope": "51V", "quadrupole_coupling_size_MHz": 4.64, "highest_NQR_line_MHz": 0.931}, "O1": {"Vzz_1e21_V_per_m2": -3.79, "asymmetry": 0.35, "isotope": "17O", "quadrupole_coupling_size_MHz": 2.35, "highest_NQR_line_MHz": 0.688}, "O2": {"Vzz_1e21_V_per_m2": -1.91, "asymmetry": 0.66, "isotope": "17O", "quadrupole_coupling_size_MHz": 1.18, "highest_NQR_line_MHz": 0.33}, "O3": {"Vzz_1e21_V_per_m2": 3.58, "asymmetry": 0.95, "isotope": "17O", "quadrupole_coupling_size_MHz": 2.22, "highest_NQR_line_MHz": 0.591}}}, "structure": {"cell": {"a": 9.201, "b": 6.768, "c": 5.379}, "sites": [["Ag", "4c", 0.1388, 0.25, 0.482], ["Cu", "4a", 0, 0, 0], ["V", "4c", 0.311, 0.25, 0.9404], ["O", "4c", 0.1155, 0.25, 0.9232], ["O", "4c", 0.3716, 0.25, 0.2352], ["O", "8d", 0.1236, 0.5487, 0.2831]], "relaxed_in": "r²SCAN+U (U = 3 eV on Cu and 1 eV on V)", "starting_structure": "a calculated one from the Materials Project"}, "ground_state": {"method": "r²SCAN+U", "program": "dft", "energy_above_hull_meV_per_atom": 8, "magnetic_order": "antiferromagnetic"}, "notes_on_the_results": {"notes": ["By Löwdin's projections, Cu's d orbitals hold 9.24 electrons, and dxy + dx²−y² − (dxz + dyz)/2 − dz² is −0.66, with z along the axis of Vzz. These counts move charge from anions to cations, so they compare only between sites with like neighbours, and to about 0.03 electron. A positive imbalance makes Vzz more positive, but uneven p orbitals, which aren't counted, often outweigh it.", "Where the asymmetry is near 1, Vzz's sign and axis say little.", "The remaining notes are on the crystal's structure and ground state.", "The electrons with a U may settle in several states, and this is the lowest that a search found in this cell."]}, "run_times": {"this_property": ["r²SCAN+U single point with electric field gradients (28 atoms, 120 k-points, spin-polarised): 89 s on 16 vCPUs (AMD EPYC).", "r²SCAN+U single point (28 atoms, 120 k-points, spin-polarised): 70 s on 16 vCPUs (AMD EPYC).", "Together these used 42 vCPU-minutes."]}}